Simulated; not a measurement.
{"formula": "Cr3GaC2", "space_group": "P6_3/mmc", "property": "magnetocrystalline anisotropy and orbital moments", "method": {"name": "r²SCAN with spin–orbit coupling, in the projected form, by second variation, summed by tetrahedra", "program": "dft", "known_error": "On 20 ferromagnetic metals in our tests, given their measured structures and orders, it had the measured easy direction for 16 and the anisotropy constant within a factor of two for 10, but another order can reverse its sign. r²SCAN has no unique form for spins that can tilt. On 60 random magnets with small cells, in the DFT code but with smearing, older PAW data and coarser k-meshes, the spin–orbit part in its multicollinear form, which we trust less, differed from the projected form's by a median of 21%, and had the other sign for 6. In the projected form, second variation came within 10% of self-consistent runs for 56 of the 58 of those that had both."}, "notes": ["The anisotropy is for 0 K, and includes the dipolar energy. We haven't tested the orbital moments against measurements.", "The remaining notes are on the crystal's structure and ground state.", "r²SCAN puts the magnetic metals Cr, Fe and Co too low in energy beside many of their compounds, so one that has been made can seem unstable, most of all where that element is among its competing phases.", "r²SCAN can give a metal moments that are too large, or that the real one lacks, and can choose the wrong order."], "structure": {"cell": {"a": 2.974, "c": 17.065}, "sites": [["Cr", "2a", 0, 0, 0], ["Cr", "4f", "1/3", "2/3", 0.1271], ["Ga", "2b", 0, 0, 0.25], ["C", "4f", "1/3", "2/3", 0.5705]], "relaxed_in": "r²SCAN", "starting_structure": "a calculated one from the Open Quantum Materials Database"}, "values": {"anisotropy_constant_MJ_per_m3": -0.28, "anisotropy_energy_meV_per_magnetic_atom": -0.038, "easy_plane_at_right_angles_to": "c", "direction_is_clear_of_the_k_point_error": true, "field_that_turns_it_out_of_the_plane_T": 1.7, "spin_magnetisation_T": 0.41, "orbital_moments_μB": {"spins along c": {"Cr1": -0.022, "Cr2": -0.011}, "spins along a": {"Cr1": -0.02, "Cr2": -0.01}}}, "ground_state": {"method": "r²SCAN", "program": "dft", "energy_above_hull_meV_per_atom": 8, "magnetic_order": "ferrimagnetic"}, "notes_on_the_results": {"notes": ["In the calculated order, spins are opposed in all of the Cr1–Cr2 pairs at 2.77 Å and in none of the Cr1–Cr1 pairs at 2.97 Å. An element's sites are numbered as they come in the structure. The real crystal's pattern can be another.", "Spin–orbit coupling is added to the collinear state by second variation. In r²SCAN the spin moments within atomic spheres are Cr1 −1.72, Cr2 1.86, Ga −0.08, C −0.07 μB.", "The spins lie in the plane at right angles to c. Along c they cost 0.0380 meV per magnetic atom more, so K = −0.280 MJ/m³, to within about 0.014 from the k-points and how they are summed.", "In meV per magnetic atom, the energy along a less that along c is made of +0.025 from spin–orbit coupling in second variation with smearing, −0.004 from removing the smearing and −0.059 from the dipolar fields between the atoms (without a sample's shape). Half the change in each element's spin–orbit energy is Cr +0.028, Ga −0.003, C +0.000. That splits what two elements cause together equally between them, and would add up to the first part if second order were exact.", "Orbital moments are means over a site's atoms, projected on orthogonalised (Löwdin) atomic orbitals, in second variation, and positive where parallel to the atom's spin.", "As a magnet it has no easy axis, and so no magnetic hardness.", "The dipolar part is summed over the spin density of the run without spin–orbit coupling. It leaves out each atom's field on itself, taking an atom to be all the points that lie nearest to it. With touching spheres as the atoms, it would be −0.055 meV per magnetic atom, in place of −0.059.", "In its projected form, r²SCAN sees the spin density only along the direction that is being tested, so a tilt of the spins away from that direction has no exchange field.", "The finest k-mesh has 3,528 points. The directions' energies are summed on it by tetrahedra, which have no smearing but converge more slowly with the k-mesh. The density, the spin and orbital moments and the elements' shares have a Gaussian smearing of 0.1 eV. The PAW data and the cutoff, of 528 eV, are the defaults of the DFT code."]}, "run_times": {"this_property": ["r²SCAN single point (12 atoms, 441 k-points, spin-polarised): 17 s on 4 vCPUs (Intel Xeon).", "NumPy and SciPy, dipolar sum over the spin density: 7 s on 4 vCPUs (Intel Xeon).", "r²SCAN single point with force-theorem magnetic anisotropy, continued from the converged state (12 atoms, 441 k-points, 3,528-point k-mesh for the non-self-consistent bands, spin-polarised): 3.1 min on 4 vCPUs (Intel Xeon).", "Together these used 14 vCPU-minutes."]}}